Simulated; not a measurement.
{"formula": "CO2", "space_group": "Pa-3", "property": "Bader charges", "method": {"name": "r²SCAN+rVV10, with Bader's analysis of the density", "program": "our DFT code", "known_error": "In our tests on over 100 crystals, our DFT code's and VASP's mean charges of an element differed by 0.01 e in the median, and by about 0.3 e at most, in perchlorates, where our DFT code's match a calculation with all the electrons."}, "notes": ["A Bader charge is not an oxidation state: in a salt it's usually smaller, and in an alloy it also counts how the atoms share the space.", "Our own script averages the atoms' charges, and gives any maximum of the density on a bond between two like atoms of a non-metal or metalloid to those atoms.", "The remaining notes are on the crystal's structure and ground state.", "In a crystal of molecules, the gap in r²SCAN+rVV10 was typically 35 to 45% narrower than by G₀W₀ in our tests."], "values": {"mean_charges_e": {"C": 2.39, "O": -1.2}, "mean_basin_volumes_Å3": {"C": 4.1, "O": 18.0}}, "structure": {"cell": {"a": 5.442}, "sites": [["C", "4a", 0, 0, 0], ["O", "8c", 0.1231, 0.1231, 0.1231]], "relaxed_in": "r²SCAN+rVV10", "starting_structure": "a measured one from the Crystallography Open Database"}, "ground_state": {"method": "r²SCAN+rVV10", "program": "our DFT code", "energy_above_hull_meV_per_atom": 0, "magnetic_order": "none"}, "notes_on_the_results": {"notes": ["The remaining notes are on the crystal's structure and ground state.", "Its volume ends 9% smaller than in the measured structure from which it began. The calculation leaves out thermal and zero-point expansion."]}, "run_times": {"this_property": ["Our DFT code, r²SCAN+rVV10 single point with Bader charges (12 atoms, 250 k-points): 11 s on 4 vCPUs (AMD EPYC)."]}}